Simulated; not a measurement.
{"formula": "RhCuZn2", "space_group": "Fm-3m", "property": "plasma frequency and Fermi velocity", "method": {"name": "r²SCAN", "program": "The DFT code and BoltzTraP2 26.3.1", "known_error": "In our tests on 28 metals, its plasma frequencies missed the measured ones by 13% in the median and were mostly too high, most of all in the magnets Fe and FeSn, at 1.7 and 2.6 times the measured."}, "notes": ["BoltzTraP2 interpolated the bands from 145 irreducible k-points. The sums over the Fermi surface are at 300 K, without spin–orbit coupling. The plasma frequency is Drude's, unscreened. All electrons are taken to have one mean free path λ, which isn't calculated. Correlations that make electrons heavier are left out."], "structure": {"cell": {"a": 5.911}, "sites": [["Rh", "4a", 0, 0, 0], ["Cu", "4b", 0.5, 0.5, 0.5], ["Zn", "8c", 0.25, 0.25, 0.25]], "relaxed_in": "r²SCAN", "starting_structure": "a calculated one from the Open Quantum Materials Database"}, "values": {"plasma_frequency_eV": 7.13, "rms_fermi_velocity_1e5_m_per_s": 8.03, "resistivity_times_mean_free_path_1e-16_ohm_m2": 8.5}, "ground_state": {"method": "r²SCAN", "program": "dft", "energy_above_hull_meV_per_atom": 52, "magnetic_order": "none"}, "notes_on_the_results": {"notes": ["On their own k-mesh, these sums have 0.39 states per eV and atom at the Fermi level.", "The remaining notes are on the crystal's structure and ground state.", "The crystal lies 52 meV per atom above another structure of this formula, one from OQMD in space group P4/mmm."]}, "run_times": {"this_property": ["r²SCAN single point with band energies, 3 runs (4 atoms, 1,024 k-points): from 6 s (bands at 56 k-points) to 10 s (bands at 320 k-points) on 4 vCPUs (AMD EPYC), summing to 22 s.", "BoltzTraP2, band interpolation and Boltzmann transport, 2 runs (4 atoms, 3 bands): 8 s (56 irreducible k-points) and 8 s (145 irreducible k-points) on 4 vCPUs (AMD EPYC).", "Together these used 2.5 vCPU-minutes."]}}